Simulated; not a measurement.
{"formula": "OsP2", "space_group": "Pnnm", "property": "relaxed structure and ground state", "method": {"name": "LDA", "program": "dft", "in_general": "The crystal is relaxed with density functional theory in a plane-wave PAW code, using LDA, the local density approximation, with spin. DFT starts from a learned potential's guess (PET-MAD or PET-OMat) where that lies near the starting structure, and from the starting structure too where the guess goes far. A few collinear magnetic orders are tried wherever a moment survives, and the relaxation keeps the starting symmetry unless such an order lowers it. All this is at 0 K, for perfectly ordered crystals, without zero-point energy, spin–orbit coupling, a Hubbard U or long-range dispersion forces.", "caveats": ["Its PAW files were made for PBE, and in tests two programs' LDA formation energies typically differed by 0.01 eV per atom, and by 0.02 in oxides."]}, "values": {"volume_Å3_per_atom": 14.36, "density_g_per_cm3": 9.72, "formation_energy_eV_per_atom": -0.619, "band_gap_eV": 0.78, "least_direct_gap_eV": 1.11, "magnetic_order": "none"}, "structure": {"cell": {"a": 5.071, "b": 5.861, "c": 2.899}, "sites": [["Os", "2a", 0, 0, 0], ["P", "4g", 0.1626, 0.3716, 0]], "relaxed_in": "LDA", "starting_structure": "a measured one from the Crystallography Open Database", "before_relaxation": {"space_group": "Pnnm", "cell": {"a": 5.101, "b": 5.902, "c": 2.918}, "sites": [["Os", "2a", 0, 0, 0], ["P", "4g", 0.1634, 0.3723, 0]]}}, "measured": ["Measured at an unlisted temperature: a = 5.101 Å, b = 5.902 Å and c = 2.918 Å (Acta Chemica Scandinavica A 31, 253, 1977; COD 9009916). The relaxed volume is 1.9% smaller. In the measured cell, the relaxed fractional coordinates put every atom within 0.01 Å of its measured place."], "notes_on_the_results": {"notes": ["Relaxed OsP₂: space group Pnnm, 6 atoms in the primitive cell, 14.36 Å³ per atom, 9.72 g/cm³", "Neighbours: Os has 6 P (2 at 2.33 and 4 at 2.37 Å) and 2 Os at 2.90 Å [OsP₆ octahedron, angles 76 to 104°]. P has 1 P at 2.23 Å and 3 Os (1 at 2.33 and 2 at 2.37 Å).", "Formation energy: −0.619 eV per atom, from hcp Os (space group P6_3/mmc) and black P (space group Cmce; measured enthalpies start from red P or else from white P, which lies higher).", "Magnetism: no moments survive from a start with parallel spins.", "Band gap (LDA): 0.78 eV, indirect, from a point near k = (0, 0.37, 0.19) to a point near k = (0, 0, 0.18). The least direct gap is 1.11 eV, at a point near k = (0, 0.25, 0.2). Here k is in the reciprocal axes of the conventional cell."]}, "run_times": {"this_calculation": ["The learned potential PET-MAD, first guess at the structure, which DFT may not use (6 atoms): 11 s on 4 vCPUs (AMD EPYC).", "LDA single point, 3 runs (6 atoms): from 5 s (108 k-points, spin-polarised) to 7 s (450 k-points) on 4 vCPUs (Intel Xeon), summing to 18 s.", "LDA relaxation (6 atoms, 224 k-points, 7 steps): 8 s on 4 vCPUs (Intel Xeon).", "LDA single point with band energies, 3 runs (6 atoms, 270 k-points): from 6 s (bands at 41 k-points) to 9 s (bands at 256 k-points) on 4 vCPUs (Intel Xeon), summing to 21 s.", "Together these used 3.9 vCPU-minutes."]}}